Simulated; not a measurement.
{"property": "adsorption energy", "adsorbate": "SiCl4", "adsorbate_name": "silicon tetrachloride", "adsorbate_formula": "Cl4Si", "surface": "graphite(0001)", "series": ["Adsorption of the chlorosilanes on graphite(0001), changing the number of Cl", "Adsorption of the compounds MCl4 on graphite(0001), changing the central atom M", "Adsorption of SiCl4 on layered materials, changing the material"], "definition": "The energy of the slab with one adsorbate, less those of the relaxed clean slab and the free adsorbate, so that a negative one means binding. It has no zero-point, thermal or spin–orbit term.", "method": "Plane-wave PAW DFT, with a dipole correction and Gaussian smearing of 0.2 eV, extrapolated to none. r²SCAN+rVV10 relaxed the slabs at a cutoff of 570 eV with a shifted 3×3 mesh. rev-vdW-DF2 and RPBE-D3 are self-consistent single points on those structures, at 510 eV. D3 is the dftd3 library's, with zero damping for RPBE. The free adsorbate is in a box, at Γ with 0.01 eV of smearing. The DFT code's cutoffs are the middle of a smooth edge, and its single points have its search for lower electronic states. The slab's runs have no spin.", "slab": "The slab was cut from the bulk crystal, with 3 sheets. The lowest 2 are held. Its cell has 150 C, and one adsorbate on one side, which is 0.77 per nm².", "search": "The learned potential PET-MAD with D3 and another learned potential proposed poses from 208 starts and 48 further moves. DFT took a few steps in 6 trials, and went on to relax 3. The search was for the whole molecule, and didn't look for its reactions, whose products may lie much lower. Starts were put in contact, so a barrier may lie between the gas and a structure here.", "known_errors": "Against 9 measured energies of hydrocarbons, N₂ and CO on graphite or graphene, r²SCAN+rVV10 passed our check. It missed them by 0.01 eV on average (3% of their mean), and changes between like cases by 0.02 eV (7%). The other methods' errors in the energies were 6% in rev-vdW-DF2 and 6% in RPBE-D3. None of those adsorbates had Cl or Si, so this case counts as unchecked. In 76 adsorptions of molecules on silicon and, less often, its oxide and nitride, mostly weak ones, the mean differences from our values corrected to CCSD(T) were 8% (0.05 eV) for r²SCAN+rVV10, 10% for rev-vdW-DF2, 12% for ωB97M-V, 15% for RPBE-D3 and 17% for HSE06-D3. In 70 random cases, two searches that were at least as thorough as this one differed by over 0.05 eV in five (by up to 1.2 eV, or about 50%), and in a sixth only one of them found a minimum with the molecule whole. So a lower structure is missed in a few per cent or more. In 25 cases, 1.3 to 2 times the area moved the energy by 0.02 eV on average (1%), and 0.19 at most. In 27 cases on nine crystalline faces, a slab half as thick again moved it by 0.01 eV on average (1%) and 0.08 at most, but on rutile TiO₂(110) the thickness moved it by up to 0.3 eV (12%).", "adsorption_energy_eV": {"r²SCAN+rVV10": -0.43, "rev-vdW-DF2": -0.4, "RPBE-D3": -0.39}, "agreement": "The 3 functionals agree on the sign. They span 0.04 eV, or 9% of r²SCAN+rVV10's value.", "in_r²SCAN+rVV10": {"geometry": {"about": "A bond here is a distance within 0.4 Å of the sum of two covalent radii, or 0.3 Å with H.", "binding": "No atom of it is within bonding distance of the surface, and it has no ordinary hydrogen bond.", "pair_that_comes_nearest_to_a_bond_ang": {"adsorbate Cl to surface C": 3.48}, "height_of_its_lowest_Cl_over_the_outermost_C_ang": 3.35, "its_most_changed_bonds_free_and_adsorbed_ang": {"Si–Cl": [[2.022, 2.022], [2.022, 2.022], [2.022, 2.022], [2.022, 2.022]]}, "largest_move_in_the_slab_but_for_H_ang": {"C": 0.05}, "shortest_distance_to_its_periodic_images_ang": 8.97}, "parts_of_the_energy_eV": {"straining_the_slab": 0.0, "straining_the_adsorbate": 0.0, "joining_the_two_in_those_shapes": -0.43}, "rVV10's_term_within_the_whole_eV": -0.32, "bader_charges_e": {"net_on_the_adsorbate's_atoms": 0.0}, "dipole_of_the_free_adsorbate_debye": 0.0, "work_function_clean_and_covered_eV": [4.29, 4.3], "vibrations": {"about": "Harmonic and unscaled. The slab is fixed. Modes against the surface are rough, and those under 100 cm⁻¹ aren't listed.", "free_per_cm": [614, 611, 611, 416, 218, 218, 218, 145, 145], "adsorbed_per_cm": [614, 607, 607, 416, 218, 218, 216, 148, 147], "change_of_zero_point_energy_on_adsorption_eV": 0.01}, "structure": {"about": "In Å, from the slab's nearest atom, with z along the outward normal.", "cell_ang": [[12.274, 0.0, 0.0], [-6.137, 10.629, 0.0], [0.0, 0.0, 28.0]], "adsorbate": ["Si -2.43 -1.43 4.03", "Cl -0.77 -0.49 3.36", "Cl -2.45 -3.34 3.36", "Cl -2.43 -1.43 6.06", "Cl -4.07 -0.46 3.36"], "nearest_atoms_of_the_slab": ["C 0.00 0.00 0.00", "C -2.45 -4.25 0.00", "C -4.91 0.00 0.00", "C 0.00 -1.42 0.00", "C -3.68 0.71 0.00", "C -1.23 -3.54 0.00", "C -3.68 -3.54 0.00", "C -4.91 -1.42 0.00", "C -1.23 0.71 0.00", "C -2.45 0.00 0.00", "C -1.23 -2.12 0.00", "C -3.68 -2.12 0.00", "C -2.45 -1.42 0.00"]}}, "orbital_levels_from_the_vacuum_eV": {"about": "An empty level within 1.2 eV of the vacuum is left out.", "r²SCAN+rVV10": {"free_adsorbate": {"highest_filled": -8.47, "lowest_empty": -1.39}}}, "runs_below": "They are those on the slab with its adsorbate, and any that ran out of memory. The references' had like inputs, and are left out with their warnings. The first steps were stopped after six on purpose, which the DFT code can call a failure.", "run_times": ["relaxations with a learned potential, and not DFT (155 atoms): 23 s on one shared H100.", "search for poses with the learned potential PET-MAD-S 1.6.0 and D3 (155 atoms): 3,250 s on 16 vCPUs (AMD EPYC).", "r²SCAN+rVV10 first steps from several poses in the DFT code, 2 runs (155 atoms): 924 to 1,580 s each on 8 vCPUs (AMD EPYC).", "r²SCAN+rVV10 relaxation, 3 runs (155 atoms): 148 to 1,548 s each on 8 vCPUs (AMD EPYC).", "r²SCAN+rVV10 forces at displaced structures, for vibrations, in the DFT code (155 atoms): 4,329 s on 8 vCPUs (AMD EPYC).", "r²SCAN+rVV10 single point, 2 runs (155 atoms): 165 to 380 s each on 8 vCPUs (AMD EPYC).", "rev-vdW-DF2 and RPBE single points (155 atoms): 206 s on 8 vCPUs (AMD EPYC)."]}